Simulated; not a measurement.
{"formula": "Rb2Zn5As4", "space_group": "Cmcm", "property": "spin–orbit splittings at the band edges", "method": {"name": "r²SCAN with spin–orbit coupling", "program": "dft", "known_error": "In our tests on 11 semiconductors with no atom heavier than tellurium, r²SCAN's split-off energies were typically 5% under the measured ones (in Carrier and Wei, arXiv:cond-mat/0403409), while its gaps are usually too narrow, and its spin splittings have had only one test against measurement (Sakano et al., arXiv:1205.3005)."}, "notes": ["The bands, and so the gap, were made self-consistent with spin–orbit coupling, with no atom moved.", "The crystal has an inversion, which with time reversal keeps every level twofold, so no band's spins are split.", "Coordinates of k are in the reciprocal axes of the conventional cell."], "structure": {"cell": {"a": 11.647, "b": 7.105, "c": 11.745}, "sites": [["Rb", "8e", 0.2174, 0, 0], ["Zn", "4c", 0, 0.0111, 0.25], ["Zn", "8f", 0, 0.344, 0.6082], ["Zn", "8g", 0.1442, 0.3845, 0.25], ["As", "8f", 0, 0.2819, 0.0999], ["As", "8g", 0.1559, 0.7583, 0.25]], "relaxed_in": "r²SCAN", "starting_structure": "a measured one from the Crystallography Open Database"}, "values": {"r²SCAN_gap_without_the_coupling_eV": 0.56, "r²SCAN_gap_with_the_coupling_eV": 0.49, "valence_top_at": "Γ", "conduction_bottom_at": "near k = (1, 0.29, 0)", "valence_spin_splitting_meV": 0, "valence_spin_splitting_coefficient_α_eV_Å": 0, "conduction_spin_splitting_meV": 0, "conduction_spin_splitting_coefficient_α_eV_Å": 0}, "ground_state": {"method": "r²SCAN", "program": "dft", "energy_above_hull_meV_per_atom": 4, "magnetic_order": "none"}, "notes_on_the_results": {"notes": ["Without the coupling, neither edge is a threefold level that lies clear of the other bands, so no split-off energy is given.", "The remaining notes are on the crystal's structure and ground state.", "At its size, the gap in r²SCAN is typically 20 to 40% too narrow, by our tests, and can be under half the real one."]}, "run_times": {"this_property": ["r²SCAN+SOC single point with band energies (22 atoms, 32 k-points, with a search for the band edges over many further k-points): 48 s on 16 vCPUs (AMD EPYC)."]}}